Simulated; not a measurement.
{"formula": "AgTe2Se", "space_group": "I4/mmm", "property": "orbital make-up of the electronic states", "method": {"name": "r²SCAN+rVV10, with Löwdin's projections of the states", "program": "our DFT code", "known_error": "In our tests on 61 crystals, our DFT code and VASP agreed within 0.05 eV on a centre and 1 point on a share nine times in ten, but another choice of orbitals often changes a share by 10 to 60% of itself, and typically moves a centre by 0.1 eV, or by 0.3 for an early metal's d and 0.7 for a metal's p."}, "notes": ["Our DFT code projects the states on free atoms' orbitals, made orthogonal by Löwdin's method, and our own script averages over energy, so counts and shares are approximate.", "A shell's centre is the mean energy of the middle 80% of its filled states, over all its element's atoms, and its marks are the means around their 10% and 90% points. Its count includes its share of the bonds, so a formally empty shell has one too.", "Energies are from the Fermi level, and states are counted down to −12 eV, or −17 for Te 5s, Te 5p and Se 4p. A shell may have gaps between its marks, so its centre is a mean and needn't be a level. Weight in a distant band can pull a mark far out, and the centre too.", "Densities of states are of both spins, and are converged to about 5%, except beside narrow peaks and in dips. Those at the Fermi level are averaged over about 0.1 eV, so beside a steep edge they take in its tail.", "The rest of the states lies in shells that aren't named, such as most elements' outer s, or in no orbital, as between the atoms. Most metals' empty p shells aren't projected on, so their neighbours' counts and shares take in part of that weight.", "These states are calculated without spin–orbit coupling, which would split Se 4p and Te 5p."], "values": {"filled_shells": {"Ag 4d": {"electrons_per_atom": 9.8, "centre_eV": -4.22, "lower_mark_eV": -5.2, "upper_mark_eV": -3.0}, "Te 5s": {"electrons_per_atom": 1.9, "centre_eV": -11.59, "lower_mark_eV": -13.7, "upper_mark_eV": -6.8}, "Te 5p": {"electrons_per_atom": 4.1, "centre_eV": -3.49, "lower_mark_eV": -6.7, "upper_mark_eV": -0.8}, "Se 4p": {"electrons_per_atom": 4.4, "centre_eV": -3.34, "lower_mark_eV": -6.5, "upper_mark_eV": -0.9}}, "states_at_the_fermi_level_per_eV_per_atom": 0.49, "mean_states_per_eV_per_atom_in_ranges_from_the_fermi_level": {"−1.5 to 0 eV": 0.52, "−0.3 to 0 eV": 0.43, "0 to 0.3 eV": 0.44, "0 to 1.5 eV": 0.33}, "shares_at_the_fermi_level_percent": {"Te 5p": 60, "Se 4p": 24, "Ag 4d": 7, "Te 5s": 3, "the rest": 7}, "states_at_the_fermi_level_per_eV_per_atom_of_its_element": {"Ag 4d": 0.14, "Te 5s": 0.024, "Te 5p": 0.58, "Se 4p": 0.46}}, "structure": {"cell": {"a": 5.788, "c": 6.083}, "sites": [["Ag", "2a", 0, 0, 0], ["Te", "4c", 0, 0.5, 0], ["Se", "2b", 0, 0, 0.5]], "relaxed_in": "r²SCAN+rVV10", "starting_structure": "a calculated one from the Alexandria database"}, "ground_state": {"method": "r²SCAN+rVV10", "program": "our DFT code", "energy_above_hull_meV_per_atom": 19, "magnetic_order": "none"}, "notes_on_the_results": {"notes": ["Within 1.5 eV of the Fermi level the density of states, per eV and atom and averaged over about 0.1 eV, is highest (0.64) at −1.20 eV. Within 1.5 eV of the Fermi level it is lowest (0.27) at +1.15 eV."]}, "run_times": {"this_property": ["Our DFT code, r²SCAN+rVV10 single point with density of states (4 atoms, 9×9×9 k-mesh, 16×16×16 k-mesh for the density of states): 8 s on 16 vCPUs (AMD EPYC)."]}}